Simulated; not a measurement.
{"formula": "YAgSiS4", "space_group": "P2_1/m", "property": "spin–orbit splittings at the band edges", "method": {"name": "r²SCAN with spin–orbit coupling", "program": "dft", "known_error": "In our tests on 11 semiconductors with no atom heavier than tellurium, r²SCAN's split-off energies were typically 5% under the measured ones (in Carrier and Wei, arXiv:cond-mat/0403409), while its gaps are usually too narrow, and its spin splittings have had only one test against measurement (Sakano et al., arXiv:1205.3005)."}, "notes": ["The bands, and so the gap, were made self-consistent with spin–orbit coupling, with no atom moved.", "The crystal has an inversion, which with time reversal keeps every level twofold, so no band's spins are split.", "Coordinates of k are in the reciprocal axes of the conventional cell.", "The remaining notes are on the crystal's structure and ground state.", "r²SCAN puts Cu's and Ag's filled d levels too high, so such a compound's gap is typically 0.6 to 1.1 eV too narrow, and can close."], "values": {"r²SCAN_gap_without_the_coupling_eV": 2.27, "r²SCAN_gap_with_the_coupling_eV": 2.26, "valence_top_at": "near k = (0.45, 0, −0.06)", "conduction_bottom_at": "Γ", "valence_spin_splitting_meV": 0, "valence_spin_splitting_coefficient_α_eV_Å": 0, "conduction_spin_splitting_meV": 0, "conduction_spin_splitting_coefficient_α_eV_Å": 0}, "measured": ["Measured on AgYSiS4 (P21/c): band gap 3.18 eV."], "structure": {"cell": {"a": 6.409, "b": 6.636, "c": 7.487, "beta": 96.02}, "sites": [["Ag", "2e", 0.1518, 0.25, 0.0191], ["Y", "2e", 0.2245, 0.25, 0.5571], ["Si", "2e", 0.7217, 0.25, 0.6896], ["S", "2e", 0.49, 0.25, 0.8631], ["S", "2e", 0.6001, 0.25, 0.4172], ["S", "4f", 0.06, 0.5043, 0.2685]], "relaxed_in": "r²SCAN", "starting_structure": "a calculated one from the Alexandria database"}, "ground_state": {"method": "r²SCAN", "program": "dft", "energy_above_hull_meV_per_atom": 56, "magnetic_order": "none"}, "notes_on_the_results": {"notes": ["Without the coupling, neither edge is a threefold level that lies clear of the other bands, so no split-off energy is given."]}, "run_times": {"this_property": ["r²SCAN+SOC single point with band energies (14 atoms, 36 k-points, with a search for the band edges over many further k-points): 17 s on 16 vCPUs (AMD EPYC)."]}}